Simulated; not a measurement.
{"series": "on hydroxylated α-Al₂O₃(0001), with 15.3 bridging OH per nm²: first MCl₅ binds at O–H and loses Cl as HCl; then the grafted group loses Cl as HCl to another O–H; and in this step the grafted group loses Cl as HCl to another O–H", "what_changes": "the central atom M", "about": "These values are gathered from the members' own records, and the series may have further members that aren't given here. A pair of members is compared in the methods that have both. The methods disagree on it if two put it in opposite orders, each by more than any stated margin, and it's otherwise too close to tell if one is within that margin. Signs are counted likewise. A percentage is null where the mean size is within the margin. Agreement between methods doesn't show that they're right.", "quantities": [{"quantity": "the largest rise on the whole way from the reactants to the products, any desorption included, in eV", "methods_and_checks": ["Plane-wave PAW DFT on slabs in the DFT code, with no zero-point terms. A learned potential proposed the structures, r²SCAN+rVV10 converged them, and any other method is a single point on those. This sort of step missed our check against measurements. Against 4 measured apparent activation energies, of silanes with silica's OH and of water with Al–CH₃, with zero-point terms added, r²SCAN+rVV10 was off by 0.27 eV on average (31% of their mean size), and too low in 2. On the same structures the error was 0.26 eV (30%) in HSE06-D3(BJ), 0.28 eV (33%) in rev-vdW-DF2, 0.48 eV (56%) in RPBE. Of 5 differences over 0.3 eV between those cases, r²SCAN+rVV10 had the right sign in 3, and was off by 0.45 eV (55%) on average. One reference was measured in supercritical CO₂, and one is our slope through two measured rates. No barrier of a metal precursor, or on a nitride, was checked. As a rough test of energies, one molecule's ligand exchanges in r²SCAN+rVV10 released this share of a whole cycle's measured heat, which includes the film's condensation: 72% for Al₂O₃. RPBE has no dispersion term, so can put a state that dispersion binds, as it does a large adsorbed molecule, far too high. The methods' agreement is therefore also counted without it."], "members": [{"member": "Mo", "note": "Its own record lists a doubt. Its path starts with a bond already parted, so its barrier may be only a later part's.", "r²SCAN+rVV10": 1.11, "HSE06-D3(BJ)": 1.03, "rev-vdW-DF2": 1.01, "RPBE": 0.6}, {"member": "W", "note": "No saddle was found. Its own record lists a doubt. Its path starts with a bond already parted, so its barrier may be only a later part's.", "r²SCAN+rVV10": 1.2, "HSE06-D3(BJ)": 1.14, "rev-vdW-DF2": 1.09, "RPBE": 0.58}], "agreement": {"margin": 0.03, "all methods but RPBE": {"on_each_member's_sign": {"agree": 2, "disagree": 0}, "on_each_pair's_order": {"agree": 1, "disagree": 0}}, "all methods": {"on_each_member's_sign": {"agree": 2, "disagree": 0}, "on_each_pair's_order": {"agree": 0, "disagree": 0, "too_close_to_tell": 1}}, "HSE06-D3(BJ) against r²SCAN+rVV10": {"on_each_member's_sign": {"agree": 2, "disagree": 0}, "on_each_pair's_order": {"agree": 1, "disagree": 0}, "mean_difference": -0.07, "mean_absolute_difference_as_percent_of_the_mean_size": 6.1, "mean_absolute_difference_in_changes_between_members_as_percent_of_their_mean_size": 22.2}, "rev-vdW-DF2 against r²SCAN+rVV10": {"on_each_member's_sign": {"agree": 2, "disagree": 0}, "on_each_pair's_order": {"agree": 1, "disagree": 0}, "mean_difference": -0.105, "mean_absolute_difference_as_percent_of_the_mean_size": 9.1, "mean_absolute_difference_in_changes_between_members_as_percent_of_their_mean_size": 11.1}, "RPBE against r²SCAN+rVV10": {"on_each_member's_sign": {"agree": 2, "disagree": 0}, "on_each_pair's_order": {"agree": 0, "disagree": 0, "too_close_to_tell": 1}, "mean_difference": -0.565, "mean_absolute_difference_as_percent_of_the_mean_size": 48.9, "mean_absolute_difference_in_changes_between_members_as_percent_of_their_mean_size": 122.2}}}, {"quantity": "the reaction energy, in eV", "methods_and_checks": ["Plane-wave PAW DFT on slabs in the DFT code, with no zero-point terms. A learned potential proposed the structures, r²SCAN+rVV10 converged them, and any other method is a single point on those. This sort of step missed our check against measurements. Against 4 measured apparent activation energies, of silanes with silica's OH and of water with Al–CH₃, with zero-point terms added, r²SCAN+rVV10 was off by 0.27 eV on average (31% of their mean size), and too low in 2. On the same structures the error was 0.26 eV (30%) in HSE06-D3(BJ), 0.28 eV (33%) in rev-vdW-DF2, 0.48 eV (56%) in RPBE. Of 5 differences over 0.3 eV between those cases, r²SCAN+rVV10 had the right sign in 3, and was off by 0.45 eV (55%) on average. One reference was measured in supercritical CO₂, and one is our slope through two measured rates. No barrier of a metal precursor, or on a nitride, was checked. As a rough test of energies, one molecule's ligand exchanges in r²SCAN+rVV10 released this share of a whole cycle's measured heat, which includes the film's condensation: 72% for Al₂O₃. RPBE has no dispersion term, so can put a state that dispersion binds, as it does a large adsorbed molecule, far too high. The methods' agreement is therefore also counted without it."], "members": [{"member": "Mo", "note": "Its own record lists a doubt. Its path starts with a bond already parted, so its barrier may be only a later part's.", "r²SCAN+rVV10": 1.03, "HSE06-D3(BJ)": 0.97, "rev-vdW-DF2": 0.92, "RPBE": 0.36}, {"member": "W", "note": "Its own record lists a doubt. Its path starts with a bond already parted, so its barrier may be only a later part's.", "r²SCAN+rVV10": 1.13, "HSE06-D3(BJ)": 1.08, "rev-vdW-DF2": 1.01, "RPBE": 0.46}], "agreement": {"margin": 0.03, "all methods but RPBE": {"on_each_member's_sign": {"agree": 2, "disagree": 0}, "on_each_pair's_order": {"agree": 1, "disagree": 0}}, "all methods": {"on_each_member's_sign": {"agree": 2, "disagree": 0}, "on_each_pair's_order": {"agree": 1, "disagree": 0}}, "HSE06-D3(BJ) against r²SCAN+rVV10": {"on_each_member's_sign": {"agree": 2, "disagree": 0}, "on_each_pair's_order": {"agree": 1, "disagree": 0}, "mean_difference": -0.055, "mean_absolute_difference_as_percent_of_the_mean_size": 5.1, "mean_absolute_difference_in_changes_between_members_as_percent_of_their_mean_size": 10.0}, "rev-vdW-DF2 against r²SCAN+rVV10": {"on_each_member's_sign": {"agree": 2, "disagree": 0}, "on_each_pair's_order": {"agree": 1, "disagree": 0}, "mean_difference": -0.115, "mean_absolute_difference_as_percent_of_the_mean_size": 10.6, "mean_absolute_difference_in_changes_between_members_as_percent_of_their_mean_size": 10.0}, "RPBE against r²SCAN+rVV10": {"on_each_member's_sign": {"agree": 2, "disagree": 0}, "on_each_pair's_order": {"agree": 1, "disagree": 0}, "mean_difference": -0.67, "mean_absolute_difference_as_percent_of_the_mean_size": 62.0, "mean_absolute_difference_in_changes_between_members_as_percent_of_their_mean_size": 0.0}}}]}